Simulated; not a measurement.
{"formula": "Hf4CuZn3", "space_group": "P4/mmm", "property": "Bader charges", "method": {"name": "r²SCAN, with Bader's analysis of the density", "program": "our DFT code", "known_error": "In our tests on over 100 crystals, our DFT code's and VASP's mean charges of an element differed by 0.01 e in the median, and by about 0.3 e at most, in perchlorates, where our DFT code's match a calculation with all the electrons."}, "notes": ["Sites are numbered by element in the order of the structure's list, and are given only where an element's atoms differ by 0.05 e or more.", "A Bader charge is not an oxidation state: in a salt it's usually smaller, and in an alloy it also counts how the atoms share the space.", "Our own script averages the atoms' charges, and gives any maximum of the density on a bond between two like atoms of a non-metal or metalloid to those atoms.", "Electrons between the atoms, as in an electride, count as an atom's unless the density has a maximum there.", "The values leave out spin–orbit coupling."], "caution": "The crystal's structure or ground state is in some doubt; see the notes after the results.", "values": {"mean_charges_e": {"Hf": 1.13, "Cu": -1.25, "Zn": -1.09}, "charges_of_unlike_sites_e": {"Hf1": 1.18, "Hf2": 1.07}, "mean_basin_volumes_Å3": {"Hf": 16.3, "Cu": 18.0, "Zn": 18.7}}, "structure": {"cell": {"a": 3.263, "c": 13.1}, "sites": [["Hf", "2g", 0, 0, 0.1205], ["Hf", "2g", 0, 0, 0.3737], ["Cu", "1c", 0.5, 0.5, 0], ["Zn", "1d", 0.5, 0.5, 0.5], ["Zn", "2h", 0.5, 0.5, 0.2475]], "relaxed_in": "r²SCAN", "starting_structure": "a calculated one from the Alexandria database"}, "ground_state": {"method": "r²SCAN", "program": "our DFT code", "energy_above_hull_meV_per_atom": 43, "magnetic_order": "antiferromagnetic", "kind_of_order_is_decided_in_this_method": false}, "notes_on_the_results": {"notes": ["The remaining notes are on the crystal's structure and ground state.", "The magnetic order is undecided, since the lowest states are too close to rank with confidence. DFT often gives a metal weak moments that the real one lacks, so this one's may not be real."]}, "run_times": {"this_property": ["Our DFT code, r²SCAN single point with Bader charges (16 atoms, 338 k-points, spin-polarised): 77 s on 16 vCPUs (AMD EPYC)."]}}